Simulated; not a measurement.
{"formula": "Cu2SnS3", "space_group": "Cc", "property": "the optical frequencies, with the atoms that move in each", "method": {"name": "lattice dynamics at Γ, starting from the crystal as relaxed in BLYP", "program": "our DFT code", "run_in": "BLYP", "as_run": ["Our DFT code calculated the vibrations at Γ by perturbation theory in BLYP, for the relaxed crystal."], "in_general": "The harmonic frequencies at the zone centre of the primitive cell are calculated in the ground state's own method and magnetic order, for a metal or an insulator. They leave out the longitudinal shift, anharmonicity and the rest of the zone, so they can't show that a crystal is stable. Against 15 or more crystals' measurements, r²SCAN's and HSE06's highest frequency was typically 2 or 3% off, more if soft. Our DFT code gives the force constants, or VASP the forces on displaced atoms, from which our own scripts take them. The scripts impose the crystal's symmetry and the acoustic sum rule, and find the modes."}, "notes": ["Our DFT code calculated the vibrations at Γ by perturbation theory in BLYP, for the relaxed crystal."], "values": {"lowest_optical_vibration_at_Γ_in_cm⁻¹": 58, "highest_vibration_at_Γ_without_the_longitudinal_shift_in_cm⁻¹": 301}, "structure": {"cell": {"a": 6.865, "b": 11.895, "c": 6.898, "beta": 109.71}, "sites": [["Cu", "4a", 0, 0.0814, 0], ["Cu", "4a", 0.0116, 0.2446, 0.4981], ["Sn", "4a", 0.019, 0.408, 0.0136], ["S", "4a", 0.3712, 0.0921, 0.1145], ["S", "4a", 0.3769, 0.2603, 0.6343], ["S", "4a", 0.4053, 0.416, 0.1347]], "relaxed_in": "BLYP", "starting_structure": "a measured one from the Crystallography Open Database"}, "notes_on_the_results": {"notes": ["Optical vibrations at Γ in cm⁻¹, each with the element that has the largest share of its kinetic energy: 58 (59% Cu), 59 (60% Cu), 65 (82% Cu), 71 (64% Cu), 74 (57% Cu), 75 (71% Cu), 78 (68% Cu), 81 (78% Cu), 88 (59% Cu), 89 (61% Cu), 108 (62% Cu), 113 (53% Cu), 123 (77% Cu), 125 (80% Cu), 127 (65% Cu), 182 (83% S), 183 (85% S), 190 (75% S), 205 (79% S), 207 (83% S), 222 (94% S), 223 (86% S), 233 (97% S), 233 (89% S), 239 (93% S), 243 (95% S), 247 (87% S), 251 (86% S), 263 (98% S), 275 (86% S), 283 (88% S), 297 (81% S), 301 (82% S).", "Each element's frequency in cm⁻¹, if one of its atoms moved in every primitive cell, all in step, with the other atoms held, as a root mean square over sites and directions: Cu 102, Sn 141 and S 226. The root mean square of all the frequencies at Γ, with the three acoustic ones as zero, is 180 cm⁻¹."]}, "run_times": {"this_calculation": ["Our DFT code, BLYP DFPT Γ-point phonons with their ground state (12 atoms, 7×7×7 k-mesh): 12 min on 16 vCPUs (AMD EPYC)."]}}